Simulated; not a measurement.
{"material": "amorphous Si₉₁Al₉ oxynitride with 73% N", "nominal_atomic_percent": {"Al": 3.7, "N": 42.99, "O": 15.9, "Si": 37.41}, "how_its_cells_were_made": "The learned potential PET-MAD-S 1.6 cooled 6 melts of about 101 atoms (starting temperature 3700 to 4200 K) at 81 to 92 K/ps, with its pressure corrected to DFT's, to 45% of their starting temperature, and then to 300 K in a few ps. VASP, in r²SCAN+rVV10 without spin, then relaxed each glass's atoms and volume at 0 K. Springs kept the hot anions from pairing. So fast a quench leaves more disorder than a real glass has, and the composition may really crystallise or unmix.", "cell": "Number 5 of 6. One cell's values scatter about the glass's.", "atoms_in_the_cell": {"Al": 4, "N": 44, "O": 16, "Si": 38}, "structure": {"method": "A learned potential's quench, last relaxed in r²SCAN+rVV10 by our DFT code.", "cubic_cell_side_angstrom": 10.443, "positions_angstrom": {"Al": [[4.0, 1.79, 9.81], [2.35, 6.78, 6.97], [1.31, 0.1, 10.07], [5.15, 10.16, 5.47]], "N": [[3.76, 6.92, 2.89], [7.4, 9.71, 8.92], [0.1, 6.49, 9.09], [5.82, 3.33, 4.55], [9.8, 7.74, 4.91], [3.02, 0.28, 9.73], [8.28, 3.71, 3.0], [8.39, 10.12, 5.25], [8.52, 2.14, 5.16], [6.38, 0.79, 6.57], [3.47, 0.46, 5.8], [0.69, 1.82, 9.71], [3.27, 3.83, 3.38], [1.13, 5.41, 6.91], [8.92, 8.53, 2.09], [8.94, 4.55, 8.58], [7.16, 6.07, 1.82], [6.85, 2.02, 9.19], [3.42, 8.87, 1.23], [9.57, 0.7, 2.91], [2.97, 3.37, 5.97], [0.03, 9.38, 9.47], [4.77, 8.28, 5.54], [3.2, 3.04, 0.46], [5.43, 0.43, 0.49], [8.6, 0.43, 0.28], [9.28, 0.96, 7.76], [6.95, 1.32, 2.88], [6.66, 3.52, 7.27], [8.27, 4.87, 5.51], [6.23, 7.19, 7.8], [0.95, 10.34, 1.52], [5.22, 5.41, 5.67], [6.03, 8.59, 1.75], [9.14, 8.37, 7.41], [4.29, 2.07, 8.03], [9.56, 5.45, 0.79], [4.93, 6.43, 0.25], [0.44, 3.64, 4.64], [9.24, 6.13, 3.37], [7.04, 4.73, 10.02], [5.61, 3.78, 1.8], [1.09, 7.81, 2.51], [0.97, 2.81, 1.95]], "O": [[2.65, 9.24, 3.88], [7.19, 7.22, 5.28], [4.27, 1.54, 2.47], [1.5, 8.18, 7.54], [2.06, 6.24, 0.71], [1.26, 5.32, 2.89], [1.64, 1.13, 3.91], [5.25, 10.04, 3.73], [8.05, 7.25, 9.69], [4.74, 8.65, 9.36], [0.66, 9.89, 5.63], [0.29, 3.29, 7.33], [3.66, 6.49, 8.12], [1.06, 4.34, 9.79], [2.57, 6.84, 5.22], [1.65, 1.33, 7.27]], "Si": [[5.92, 2.0, 7.67], [0.16, 8.07, 8.38], [6.65, 3.04, 3.04], [0.12, 4.91, 8.16], [2.06, 10.43, 5.01], [1.53, 3.8, 3.28], [7.45, 3.63, 8.78], [2.17, 6.49, 2.33], [9.43, 10.12, 1.54], [0.64, 5.79, 0.08], [1.34, 3.95, 6.09], [8.51, 5.67, 9.83], [4.14, 9.74, 10.37], [7.59, 8.13, 8.33], [6.61, 4.32, 5.78], [5.53, 0.46, 2.41], [3.17, 1.8, 6.81], [4.03, 3.08, 1.98], [6.96, 0.53, 10.08], [9.05, 10.25, 9.09], [8.61, 5.17, 2.18], [8.28, 0.89, 3.96], [10.0, 7.63, 3.2], [5.76, 7.01, 6.1], [0.68, 1.26, 2.62], [7.42, 7.75, 1.77], [3.6, 7.77, 4.44], [2.06, 9.16, 2.2], [8.58, 6.47, 4.92], [9.1, 3.63, 4.59], [4.87, 7.07, 8.99], [4.23, 4.07, 4.86], [9.63, 9.11, 5.84], [0.32, 1.8, 8.05], [4.63, 7.64, 1.54], [8.1, 0.96, 6.39], [6.02, 5.19, 0.83], [1.5, 2.96, 0.25]]}}, "density": {"method": "The volume that VASP's r²SCAN+rVV10 gave after the learned potential's quench.", "known_error": "It was 4% from the measured density (root mean square) in 45 oxide glasses and dense films.", "g_per_cm3": 2.99}, "thermal_conductivity": {"method": "Calculated by the harmonic theory of Allen and Feldman, in r²SCAN+rVV10 without spin, by our plane-wave PAW DFT code. That relaxed the cell's atoms again at its volume, to 0.003 eV/Å, and found its force constants by perturbation theory, at 500 eV and Γ. They were interpolated to 4×4×4 wavevectors, with the long-ranged forces of the Born charges. A mode's diffusivity sums its couplings to the others by the heat flux, and we gave that sum's delta function a Gaussian's standard deviation of 1.8 meV, which is four spacings of the lower half of the modes. The modes have Bose–Einstein statistics, and the structure is frozen at every temperature. Anharmonicity, the long free paths of sound waves, any electrons' heat and a film's interfaces are left out.", "known_error": "It usually reads low, and it failed its check on films. For about 55 bulk oxide glasses at room temperature, it gave a median 0.8 of the measured value, and 0.65 to 1.1 for eight in ten. About a quarter of those were measured as diffusivities, which we multiplied by our own heat capacities. For 19 oxide and nitride films the median was 0.8 too, but that range was 0.5 to 1.6, and it predicted the changes between one laboratory's films no better than assuming none. In–Zn and In–Ga–Zn oxides read 0.45 to 0.75, and no oxide of Hf or Zr could be checked. Other temperatures are nearly unchecked, and the cold values can be much lower still, as Si₃N₄'s was at 100 K.", "cautions": ["Some of these results are doubtful; see the notes after them."], "at_300_k_w_per_m_k": 1.36, "along_x_y_and_z_at_300_k_w_per_m_k": [1.48, 1.27, 1.33], "by_temperature_w_per_m_k": {"100 K": 0.496, "150 K": 0.806, "200 K": 1.05, "250 K": 1.22, "300 K": 1.36, "400 K": 1.54, "500 K": 1.65, "600 K": 1.72}, "notes_on_the_results": {"cautions": ["In this cell, halving or doubling the Gaussian changes the value at 100 K by 14%."]}}, "dielectric_response": {"method": "Perturbation theory in r²SCAN+rVV10 by our DFT code, on a shifted 2×2×2 mesh, with the ions' part from the harmonic modes at Γ. One soft mode can dominate that part in a cell.", "known_error": "These weren't themselves checked against measurements. In 356 oxide cells both constants were a median 2% above those of a method in VASP, whose static constant erred by about 25% against measured oxides. That one was 1.6 to 1.8 times too high for five of nine films with much La or Zr, and only 0.4 to 0.6 of the four highest measured constants, those of Nb₂O₅, SrTa₂O₆, LaLuO₃ and a bismuth borate.", "electronic_dielectric_constant": 3.72, "static_dielectric_constant": 8.09, "mean_born_charges_e": {"Al": 2.83, "N": -2.36, "O": -2.01, "Si": 3.28}}, "run_times": ["r²SCAN+rVV10 relaxation, perturbation theory with a field and Allen–Feldman sums in our DFT code (102 atoms): 314 s on 16 vCPUs (AMD EPYC)."]}